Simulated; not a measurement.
{"material": "amorphous Sr₀.₆Ta₀.₄O₁.₆ on 4H-SiC", "family": "amorphous insulators on GaN and silicon carbide", "design": {"channel": "4H-SiC", "host": "Sr", "guest": "Ta", "share": 0.4, "nitrogen": 0}, "what": "one periodic stack of amorphous Sr₀.₆Ta₀.₄O₁.₆ and 4H-SiC(0001), with two interfaces", "formula": "Sr21Ta14C120H24O68Si120", "method": "Quenched from the melt with the learned potential PET-MAD, and partly relaxed in r²SCAN with the channel's inner planes held. The barriers use this stack's line-up, HSE06 edges for the channel, and dielectric-dependent PBE0 edges for the vibrating glass. The channel is two mirrored halves, whose backs are capped with hydrogen and face each other across a gap.", "check_against_measurements": {"summary": "Barriers for holes were compared with 18 photoemission values from three groups, mostly of simple oxides on GaN. A change of insulator within one group's values was 0.63 eV off, against 1.03 eV for predicting no change, but among the metal oxides alone it was hardly better than predicting no change. Barriers for electrons failed the same check (1.6 eV off, no better than no change), and oxynitrides, the interface's own dipole and the other properties are unchecked.", "properties": {"barrier for holes": {"bar": "missed, with an error in a change of 0.63 eV, where 0.5 was allowed and predicting no change gives 1.03", "least_change_taken_as_resolved": "0.65 eV"}}, "failed": {"barrier for electrons": "an error in a change of 1.63 eV, against a bar of 0.50 and 1.60 for predicting no change"}}, "known_limit": "Against 12 measured cases on GaN and SiC, ten of this method's conduction edges were within about 0.8 eV, as often high as low. MgO's was about 3 eV too low, and that of an oxide of Al and Ti 1.5 eV too high. So a change in the barrier for electrons between insulators was no better than predicting none.", "caveats": ["By our own rule, a cell is partly crystallised if its cations' strongest Bragg peak is over half a perfect crystal's. Glassy ones have 0.15 to 0.4 of it, and some lie between.", "The hybrid's gaps of these glasses can miss those of real films by about 2 eV either way. Silica's is 9.9 eV against a measured 8.9 (Afanas'ev and Stesmans, 2000), and MgO's barriers on GaN are 2.3 eV for holes and 0.1 for electrons, against a measured 1.2 and 2.8 (Supardan and colleagues, 2019)."], "quench_ps": 13.8, "partly_crystallised": false, "strongest_bragg_peak_of_the_cations": 0.417, "barriers_ev": {"electrons": -0.892, "holes": 3.915}, "r2scan_gap_at_one_k_point_ev": 0.999, "largest_force_left_ev_angstrom": 0.161, "structure_from_learned_potential": {"lattice_angstrom": [[9.228, 5.328, 0.0], [-9.228, 5.328, 0.0], [0.0, 0.0, 48.988]], "sites_fractional": [["Si", 0.0027, 0.5045, 0.5589], ["Si", 0.1636, 0.8335, 0.5598], ["Si", 0.991, 0.9939, 0.5614], ["Si", 0.1655, 0.3333, 0.5595], ["Si", 0.3355, 0.6721, 0.561], ["Si", 0.3277, 0.1606, 0.5614], ["Si", 0.4942, 0.4958, 0.5606], ["Si", 0.6627, 0.8329, 0.5596], ["Si", 0.5067, 0.0046, 0.5602], ["Si", 0.6692, 0.3352, 0.5588], ["Si", 0.8264, 0.6646, 0.5604], ["Si", 0.8353, 0.1751, 0.559], ["C", 0.1679, 0.6689, 0.5469], ["C", 0.3341, 0.9995, 0.5475], ["C", 0.1625, 0.1629, 0.5478], ["C", 0.332, 0.5019, 0.5473], ["C", 0.4993, 0.8353, 0.5465], ["C", 0.4972, 0.3299, 0.5478], ["C", 0.6614, 0.6645, 0.5469], ["C", 0.8307, 0.0028, 0.5475], ["C", 0.6684, 0.1703, 0.5458], ["C", 0.8345, 0.5022, 0.5465], ["C", 0.9955, 0.8316, 0.5471], ["C", 0.0018, 0.3376, 0.5461], ["Si", 0.1671, 0.667, 0.5083], ["Si", 0.3335, 0.0001, 0.5087], ["Si", 0.1658, 0.1654, 0.5088], ["Si", 0.3334, 0.5008, 0.5086], ["Si", 0.4996, 0.8334, 0.5083], ["Si", 0.4991, 0.3324, 0.5087], ["Si", 0.6655, 0.6662, 0.5084], ["Si", 0.833, 0.0005, 0.5086], ["Si", 0.6667, 0.1669, 0.5078], ["Si", 0.8337, 0.5007, 0.5081], ["Si", 0.999, 0.8332, 0.5086], ["Si", 0.0004, 0.3342, 0.5079], ["C", 0.1667, 0.5, 0.4953], ["C", 0.3333, 0.8333, 0.4953], ["C", 0.1667, 1.0, 0.4953], ["C", 0.3333, 0.3333, 0.4953], ["C", 0.5, 0.6667, 0.4953], ["C", 0.5, 0.1667, 0.4953], ["C", 0.6667, 0.5, 0.4953], ["C", 0.8333, 0.8333, 0.4953], ["C", 0.6667, 1.0, 0.4953], ["C", 0.8333, 0.3333, 0.4953], ["C", 0.0, 0.6667, 0.4953], ["C", 0.0, 0.1667, 0.4953], ["Si", 0.1667, 0.5, 0.4566], ["Si", 0.3333, 0.8333, 0.4566], ["Si", 0.1667, 1.0, 0.4566], ["Si", 0.3333, 0.3333, 0.4566], ["Si", 0.5, 0.6667, 0.4566], ["Si", 0.5, 0.1667, 0.4566], ["Si", 0.6667, 0.5, 0.4566], ["Si", 0.8333, 0.8333, 0.4566], ["Si", 0.6667, 1.0, 0.4566], ["Si", 0.8333, 0.3333, 0.4566], ["Si", 0.0, 0.6667, 0.4566], ["Si", 0.0, 0.1667, 0.4566], ["C", 0.1667, 0.6667, 0.4437], ["C", 0.3333, 0.0, 0.4437], ["C", 0.1667, 0.1667, 0.4437], ["C", 0.3333, 0.5, 0.4437], ["C", 0.5, 0.8333, 0.4437], ["C", 0.5, 0.3333, 0.4437], ["C", 0.6667, 0.6667, 0.4437], ["C", 0.8333, 0.0, 0.4437], ["C", 0.6667, 0.1667, 0.4437], ["C", 0.8333, 0.5, 0.4437], ["C", 0.0, 0.8333, 0.4437], ["C", 0.0, 0.3333, 0.4437], ["Si", 0.1667, 0.6667, 0.4052], ["Si", 0.3333, 0.0, 0.4052], ["Si", 0.1667, 0.1667, 0.4052], ["Si", 0.3333, 0.5, 0.4052], ["Si", 0.5, 0.8333, 0.4052], ["Si", 0.5, 0.3333, 0.4052], ["Si", 0.6667, 0.6667, 0.4052], ["Si", 0.8333, 0.0, 0.4052], ["Si", 0.6667, 0.1667, 0.4052], ["Si", 0.8333, 0.5, 0.4052], ["Si", 0.0, 0.8333, 0.4052], ["Si", 0.0, 0.3333, 0.4052], ["C", 1.0, 0.5, 0.3925], ["C", 0.1667, 0.8333, 0.3925], ["C", 0.0, 0.0, 0.3925], ["C", 0.1667, 0.3333, 0.3925], ["C", 0.3333, 0.6667, 0.3925], ["C", 0.3333, 0.1667, 0.3925], ["C", 0.5, 0.5, 0.3925], ["C", 0.6667, 0.8333, 0.3925], ["C", 0.5, 1.0, 0.3925], ["C", 0.6667, 0.3333, 0.3925], ["C", 0.8333, 0.6667, 0.3925], ["C", 0.8333, 0.1667, 0.3925], ["Si", 1.0, 0.5, 0.3538], ["Si", 0.1667, 0.8333, 0.3538], ["Si", 0.0, 0.0, 0.3538], ["Si", 0.1667, 0.3333, 0.3538], ["Si", 0.3333, 0.6667, 0.3538], ["Si", 0.3333, 0.1667, 0.3538], ["Si", 0.5, 0.5, 0.3538], ["Si", 0.6667, 0.8333, 0.3538], ["Si", 0.5, 1.0, 0.3538], ["Si", 0.6667, 0.3333, 0.3538], ["Si", 0.8333, 0.6667, 0.3538], ["Si", 0.8333, 0.1667, 0.3538], ["C", 0.1667, 0.6667, 0.3409], ["C", 0.3333, 0.0, 0.3409], ["C", 0.1667, 0.1667, 0.3409], ["C", 0.3333, 0.5, 0.3409], ["C", 0.5, 0.8333, 0.3409], ["C", 0.5, 0.3333, 0.3409], ["C", 0.6667, 0.6667, 0.3409], ["C", 0.8333, 0.0, 0.3409], ["C", 0.6667, 0.1667, 0.3409], ["C", 0.8333, 0.5, 0.3409], ["C", 0.0, 0.8333, 0.3409], ["C", 0.0, 0.3333, 0.3409], ["H", 0.1667, 0.6667, 0.3191], ["H", 0.3333, 0.0, 0.3191], ["H", 0.1667, 0.1667, 0.3191], ["H", 0.3333, 0.5, 0.3191], ["H", 0.5, 0.8333, 0.3191], ["H", 0.5, 0.3333, 0.3191], ["H", 0.6667, 0.6667, 0.3191], ["H", 0.8333, 0.0, 0.3191], ["H", 0.6667, 0.1667, 0.3191], ["H", 0.8333, 0.5, 0.3191], ["H", 0.0, 0.8333, 0.3191], ["H", 0.0, 0.3333, 0.3191], ["Si", 0.9953, 0.5001, 0.9999], ["Si", 0.1615, 0.829, 0.9996], ["Si", 1.0, 0.0027, 0.0015], ["Si", 0.1664, 0.3345, 0.0007], ["Si", 0.3335, 0.669, 0.0003], ["Si", 0.3288, 0.16, 0.9984], ["Si", 0.4992, 0.5049, 0.9995], ["Si", 0.6672, 0.8343, 0.0004], ["Si", 0.5036, 0.0039, 0.9985], ["Si", 0.6611, 0.3363, 0.9983], ["Si", 0.8323, 0.6695, 0.0005], ["Si", 0.8349, 0.168, 0.0003], ["C", 0.1645, 0.6649, 0.0126], ["C", 0.3314, 0.9956, 0.0122], ["C", 0.166, 0.1674, 0.0131], ["C", 0.3322, 0.5019, 0.0129], ["C", 0.5013, 0.8351, 0.0126], ["C", 0.4943, 0.3336, 0.012], ["C", 0.6666, 0.6683, 0.0132], ["C", 0.832, 0.0002, 0.0135], ["C", 0.6683, 0.171, 0.0123], ["C", 0.8307, 0.502, 0.0127], ["C", 0.9994, 0.8351, 0.0133], ["C", 0.9998, 0.3359, 0.0129], ["Si", 0.1665, 0.6664, 0.0512], ["Si", 0.3332, 0.9993, 0.0507], ["Si", 0.1671, 0.1669, 0.0514], ["Si", 0.3332, 0.5002, 0.0513], ["Si", 0.5004, 0.834, 0.0511], ["Si", 0.4988, 0.3331, 0.0506], ["Si", 0.6666, 0.6666, 0.0515], ["Si", 0.8327, 0.9999, 0.0517], ["Si", 0.6667, 0.1676, 0.0508], ["Si", 0.8324, 0.5, 0.0511], ["Si", 0.0003, 0.8338, 0.0516], ["Si", 0.9998, 0.3341, 0.0514], ["C", 0.1667, 0.5, 0.0641], ["C", 0.3333, 0.8333, 0.0641], ["C", 0.1667, 1.0, 0.0641], ["C", 0.3333, 0.3333, 0.0641], ["C", 0.5, 0.6667, 0.0641], ["C", 0.5, 0.1667, 0.0641], ["C", 0.6667, 0.5, 0.0641], ["C", 0.8333, 0.8333, 0.0641], ["C", 0.6667, 1.0, 0.0641], ["C", 0.8333, 0.3333, 0.0641], ["C", 0.0, 0.6667, 0.0641], ["C", 0.0, 0.1667, 0.0641], ["Si", 0.1667, 0.5, 0.1028], ["Si", 0.3333, 0.8333, 0.1028], ["Si", 0.1667, 1.0, 0.1028], ["Si", 0.3333, 0.3333, 0.1028], ["Si", 0.5, 0.6667, 0.1028], ["Si", 0.5, 0.1667, 0.1028], ["Si", 0.6667, 0.5, 0.1028], ["Si", 0.8333, 0.8333, 0.1028], ["Si", 0.6667, 1.0, 0.1028], ["Si", 0.8333, 0.3333, 0.1028], ["Si", 0.0, 0.6667, 0.1028], ["Si", 0.0, 0.1667, 0.1028], ["C", 0.1667, 0.6667, 0.1157], ["C", 0.3333, 0.0, 0.1157], ["C", 0.1667, 0.1667, 0.1157], ["C", 0.3333, 0.5, 0.1157], ["C", 0.5, 0.8333, 0.1157], ["C", 0.5, 0.3333, 0.1157], ["C", 0.6667, 0.6667, 0.1157], ["C", 0.8333, 0.0, 0.1157], ["C", 0.6667, 0.1667, 0.1157], ["C", 0.8333, 0.5, 0.1157], ["C", 0.0, 0.8333, 0.1157], ["C", 0.0, 0.3333, 0.1157], ["Si", 0.1667, 0.6667, 0.1542], ["Si", 0.3333, 0.0, 0.1542], ["Si", 0.1667, 0.1667, 0.1542], ["Si", 0.3333, 0.5, 0.1542], ["Si", 0.5, 0.8333, 0.1542], ["Si", 0.5, 0.3333, 0.1542], ["Si", 0.6667, 0.6667, 0.1542], ["Si", 0.8333, 0.0, 0.1542], ["Si", 0.6667, 0.1667, 0.1542], ["Si", 0.8333, 0.5, 0.1542], ["Si", 0.0, 0.8333, 0.1542], ["Si", 0.0, 0.3333, 0.1542], ["C", 1.0, 0.5, 0.1669], ["C", 0.1667, 0.8333, 0.1669], ["C", 0.0, 0.0, 0.1669], ["C", 0.1667, 0.3333, 0.1669], ["C", 0.3333, 0.6667, 0.1669], ["C", 0.3333, 0.1667, 0.1669], ["C", 0.5, 0.5, 0.1669], ["C", 0.6667, 0.8333, 0.1669], ["C", 0.5, 1.0, 0.1669], ["C", 0.6667, 0.3333, 0.1669], ["C", 0.8333, 0.6667, 0.1669], ["C", 0.8333, 0.1667, 0.1669], ["Si", 1.0, 0.5, 0.2056], ["Si", 0.1667, 0.8333, 0.2056], ["Si", 0.0, 0.0, 0.2056], ["Si", 0.1667, 0.3333, 0.2056], ["Si", 0.3333, 0.6667, 0.2056], ["Si", 0.3333, 0.1667, 0.2056], ["Si", 0.5, 0.5, 0.2056], ["Si", 0.6667, 0.8333, 0.2056], ["Si", 0.5, 1.0, 0.2056], ["Si", 0.6667, 0.3333, 0.2056], ["Si", 0.8333, 0.6667, 0.2056], ["Si", 0.8333, 0.1667, 0.2056], ["C", 0.1667, 0.6667, 0.2185], ["C", 0.3333, 0.0, 0.2185], ["C", 0.1667, 0.1667, 0.2185], ["C", 0.3333, 0.5, 0.2185], ["C", 0.5, 0.8333, 0.2185], ["C", 0.5, 0.3333, 0.2185], ["C", 0.6667, 0.6667, 0.2185], ["C", 0.8333, 0.0, 0.2185], ["C", 0.6667, 0.1667, 0.2185], ["C", 0.8333, 0.5, 0.2185], ["C", 0.0, 0.8333, 0.2185], ["C", 0.0, 0.3333, 0.2185], ["H", 0.1667, 0.6667, 0.2403], ["H", 0.3333, 0.0, 0.2403], ["H", 0.1667, 0.1667, 0.2403], ["H", 0.3333, 0.5, 0.2403], ["H", 0.5, 0.8333, 0.2403], ["H", 0.5, 0.3333, 0.2403], ["H", 0.6667, 0.6667, 0.2403], ["H", 0.8333, 0.0, 0.2403], ["H", 0.6667, 0.1667, 0.2403], ["H", 0.8333, 0.5, 0.2403], ["H", 0.0, 0.8333, 0.2403], ["H", 0.0, 0.3333, 0.2403], ["O", 0.1247, 0.6654, 0.9151], ["Sr", 0.5005, 0.3061, 0.6226], ["O", 0.7586, 0.4612, 0.7611], ["O", 0.1651, 0.2145, 0.9163], ["O", 0.1589, 0.3315, 0.5925], ["O", 0.2716, 0.6687, 0.852], ["Sr", 0.2724, 0.6123, 0.8043], ["Sr", 0.5868, 0.3649, 0.722], ["O", 0.1831, 0.7922, 0.6663], ["O", 0.5554, 0.3938, 0.8861], ["O", 0.6897, 0.3435, 0.5925], ["O", 0.9383, 0.3117, 0.7546], ["O", 0.5319, 0.0181, 0.593], ["O", 0.4906, 0.8313, 0.918], ["O", 0.7676, 0.6163, 0.7054], ["O", 0.6078, 0.1136, 0.86], ["O", 0.3277, 0.3556, 0.6515], ["Ta", 0.4828, 0.6854, 0.9403], ["O", 0.8583, 0.8533, 0.6599], ["Sr", 0.8334, 0.72, 0.752], ["O", 0.1602, 0.3269, 0.9673], ["Sr", 0.0454, 0.6602, 0.8484], ["O", 0.4908, 0.1536, 0.9086], ["O", 0.9706, 0.9769, 0.5947], ["O", 0.0104, 0.5394, 0.7993], ["O", 0.1605, 0.6551, 0.7306], ["O", 0.6758, 0.8278, 0.9661], ["Sr", 0.196, 0.9893, 0.6947], ["O", 0.68, 0.7078, 0.9194], ["O", 0.8439, 0.6913, 0.9669], ["O", 0.6567, 0.8312, 0.5928], ["Ta", 0.7989, 0.2206, 0.8441], ["Sr", 0.3261, 0.9331, 0.9342], ["O", 0.3127, 0.1373, 0.9661], ["O", 0.3676, 0.9556, 0.7255], ["Ta", 0.869, 0.3924, 0.7787], ["O", 0.4389, 0.5276, 0.8123], ["Sr", 0.6296, 0.6592, 0.6219], ["O", 0.8438, 0.2062, 0.5923], ["O", 0.8578, 0.6937, 0.8684], ["O", 0.8419, 0.5058, 0.6422], ["Sr", 0.9827, 0.7637, 0.6256], ["Ta", 0.9883, 0.6446, 0.9396], ["O", 0.2014, 0.4993, 0.6827], ["Ta", 0.4474, 0.4493, 0.8447], ["Sr", 0.37, 0.7577, 0.6948], ["O", 0.2809, 0.8202, 0.784], ["Sr", 0.8892, 0.1479, 0.7166], ["O", 0.7733, 0.2465, 0.8064], ["O", 0.5512, 0.6809, 0.6752], ["O", 0.2628, 0.3476, 0.8587], ["O", 0.6613, 0.2045, 0.6392], ["Ta", 0.7093, 0.592, 0.8917], ["O", 0.3462, 0.6785, 0.9667], ["O", 0.6527, 0.3456, 0.966], ["Sr", 0.3446, 0.8826, 0.6206], ["O", 0.8087, 0.653, 0.5933], ["Ta", 0.6169, 0.1575, 0.6755], ["O", 0.3791, 0.5337, 0.9177], ["O", 0.857, 0.1679, 0.9675], ["Ta", 0.8518, 0.8565, 0.9418], ["Ta", 0.4775, 0.1857, 0.8715], ["O", 0.5966, 0.9766, 0.6775], ["O", 0.4817, 0.4794, 0.5938], ["O", 0.2877, 0.0509, 0.8677], ["O", 0.5025, 0.3064, 0.8381], ["O", 0.3163, 0.1479, 0.5951], ["O", 0.3377, 0.685, 0.5944], ["Sr", 0.9883, 0.5394, 0.6843], ["O", 0.9833, 0.5082, 0.9662], ["O", 0.5166, 0.0101, 0.966], ["O", 0.9572, 0.3212, 0.6417], ["O", 0.1341, 0.7987, 0.9665], ["O", 0.4005, 0.4164, 0.714], ["Ta", 0.7352, 0.7587, 0.6892], ["O", 0.5702, 0.6227, 0.8657], ["Sr", 0.7372, 0.02, 0.6223], ["Ta", 0.0221, 0.2049, 0.9397], ["O", 0.1121, 0.1815, 0.6949], ["O", 0.7589, 0.2808, 0.7002], ["O", 0.0029, 0.5052, 0.5938], ["O", 0.8791, 0.1096, 0.8505], ["O", 0.876, 0.0145, 0.9207], ["Sr", 0.1687, 0.4753, 0.8898], ["O", 0.7748, 0.8784, 0.7199], ["O", 0.9874, 0.0029, 0.9676], ["O", 0.8106, 0.533, 0.9172], ["O", 0.1579, 0.8293, 0.5929], ["Sr", 0.5072, 0.8163, 0.8699], ["O", 0.9688, 0.3141, 0.9198], ["O", 0.5003, 0.5331, 0.9668], ["O", 0.0761, 0.8758, 0.7435], ["Sr", 0.1285, 0.1561, 0.6216], ["Ta", 0.8514, 0.3725, 0.6175], ["Sr", 0.7081, 0.2128, 0.936], ["O", 0.4564, 0.1767, 0.6825], ["Sr", 0.2105, 0.5006, 0.625], ["O", 0.9859, 0.8239, 0.9234], ["Ta", 0.2664, 0.3675, 0.6867], ["Sr", 0.421, 0.3296, 0.9356], ["O", 0.9148, 0.3961, 0.8597], ["Ta", 0.2224, 0.8271, 0.749], ["Sr", 0.0763, 0.0856, 0.8753]]}, "structure_after_r2scan": {"lattice_angstrom": [[9.228, 5.328, 0.0], [-9.228, 5.328, 0.0], [0.0, 0.0, 48.988]], "sites_fractional": [["Si", 0.003, 0.5036, 0.5582], ["Si", 0.1682, 0.8354, 0.5595], ["Si", 0.99, 0.9923, 0.5609], ["Si", 0.1648, 0.3293, 0.5593], ["Si", 0.3337, 0.6673, 0.56], ["Si", 0.3305, 0.1604, 0.5603], ["Si", 0.495, 0.4935, 0.5608], ["Si", 0.6597, 0.8271, 0.5593], ["Si", 0.5069, 0.0032, 0.5596], ["Si", 0.6709, 0.3341, 0.5584], ["Si", 0.8302, 0.6642, 0.5593], ["Si", 0.8353, 0.1734, 0.558], ["C", 0.1678, 0.6681, 0.5467], ["C", 0.3362, 0.9995, 0.5468], ["C", 0.1626, 0.1607, 0.5475], ["C", 0.332, 0.4983, 0.5473], ["C", 0.4982, 0.8326, 0.5464], ["C", 0.4993, 0.3298, 0.5477], ["C", 0.6627, 0.6621, 0.5468], ["C", 0.8287, 0.9998, 0.5475], ["C", 0.6687, 0.1689, 0.5455], ["C", 0.8353, 0.5008, 0.5461], ["C", 0.9982, 0.8319, 0.5471], ["C", 0.0026, 0.3365, 0.546], ["Si", 0.167, 0.667, 0.5081], ["Si", 0.334, 1.0, 0.5083], ["Si", 0.1657, 0.1649, 0.5086], ["Si", 0.3335, 0.5, 0.5085], ["Si", 0.4993, 0.833, 0.5081], ["Si", 0.4997, 0.3325, 0.5085], ["Si", 0.6654, 0.6654, 0.5083], ["Si", 0.8324, 0.9999, 0.5084], ["Si", 0.6666, 0.1668, 0.5076], ["Si", 0.8338, 0.5003, 0.5078], ["Si", 0.9998, 0.8334, 0.5084], ["Si", 0.0006, 0.3342, 0.5077], ["C", 0.1667, 0.5, 0.4953], ["C", 0.3333, 0.8333, 0.4953], ["C", 0.1667, 1.0, 0.4953], ["C", 0.3333, 0.3333, 0.4953], ["C", 0.5, 0.6667, 0.4953], ["C", 0.5, 0.1667, 0.4953], ["C", 0.6667, 0.5, 0.4953], ["C", 0.8333, 0.8333, 0.4953], ["C", 0.6667, 1.0, 0.4953], ["C", 0.8333, 0.3333, 0.4953], ["C", 0.0, 0.6667, 0.4953], ["C", 0.0, 0.1667, 0.4953], ["Si", 0.1667, 0.5, 0.4566], ["Si", 0.3333, 0.8333, 0.4566], ["Si", 0.1667, 1.0, 0.4566], ["Si", 0.3333, 0.3333, 0.4566], ["Si", 0.5, 0.6667, 0.4566], ["Si", 0.5, 0.1667, 0.4566], ["Si", 0.6667, 0.5, 0.4566], ["Si", 0.8333, 0.8333, 0.4566], ["Si", 0.6667, 1.0, 0.4566], ["Si", 0.8333, 0.3333, 0.4566], ["Si", 0.0, 0.6667, 0.4566], ["Si", 0.0, 0.1667, 0.4566], ["C", 0.1667, 0.6667, 0.4437], ["C", 0.3333, 0.0, 0.4437], ["C", 0.1667, 0.1667, 0.4437], ["C", 0.3333, 0.5, 0.4437], ["C", 0.5, 0.8333, 0.4437], ["C", 0.5, 0.3333, 0.4437], ["C", 0.6667, 0.6667, 0.4437], ["C", 0.8333, 0.0, 0.4437], ["C", 0.6667, 0.1667, 0.4437], ["C", 0.8333, 0.5, 0.4437], ["C", 0.0, 0.8333, 0.4437], ["C", 0.0, 0.3333, 0.4437], ["Si", 0.1667, 0.6667, 0.4052], ["Si", 0.3333, 0.0, 0.4052], ["Si", 0.1667, 0.1667, 0.4052], ["Si", 0.3333, 0.5, 0.4052], ["Si", 0.5, 0.8333, 0.4052], ["Si", 0.5, 0.3333, 0.4052], ["Si", 0.6667, 0.6667, 0.4052], ["Si", 0.8333, 0.0, 0.4052], ["Si", 0.6667, 0.1667, 0.4052], ["Si", 0.8333, 0.5, 0.4052], ["Si", 0.0, 0.8333, 0.4052], ["Si", 0.0, 0.3333, 0.4052], ["C", 1.0, 0.5, 0.3925], ["C", 0.1667, 0.8333, 0.3925], ["C", 0.0, 0.0, 0.3925], ["C", 0.1667, 0.3333, 0.3925], ["C", 0.3333, 0.6667, 0.3925], ["C", 0.3333, 0.1667, 0.3925], ["C", 0.5, 0.5, 0.3925], ["C", 0.6667, 0.8333, 0.3925], ["C", 0.5, 1.0, 0.3925], ["C", 0.6667, 0.3333, 0.3925], ["C", 0.8333, 0.6667, 0.3925], ["C", 0.8333, 0.1667, 0.3925], ["Si", 1.0, 0.5, 0.3538], ["Si", 0.1667, 0.8333, 0.3538], ["Si", 0.0, 0.0, 0.3538], ["Si", 0.1667, 0.3333, 0.3538], ["Si", 0.3333, 0.6667, 0.3538], ["Si", 0.3333, 0.1667, 0.3538], ["Si", 0.5, 0.5, 0.3538], ["Si", 0.6667, 0.8333, 0.3538], ["Si", 0.5, 1.0, 0.3538], ["Si", 0.6667, 0.3333, 0.3538], ["Si", 0.8333, 0.6667, 0.3538], ["Si", 0.8333, 0.1667, 0.3538], ["C", 0.1667, 0.6667, 0.3409], ["C", 0.3333, 0.0, 0.3409], ["C", 0.1667, 0.1667, 0.3409], ["C", 0.3333, 0.5, 0.3409], ["C", 0.5, 0.8333, 0.3409], ["C", 0.5, 0.3333, 0.3409], ["C", 0.6667, 0.6667, 0.3409], ["C", 0.8333, 0.0, 0.3409], ["C", 0.6667, 0.1667, 0.3409], ["C", 0.8333, 0.5, 0.3409], ["C", 0.0, 0.8333, 0.3409], ["C", 0.0, 0.3333, 0.3409], ["H", 0.1667, 0.6667, 0.3191], ["H", 0.3333, 0.0, 0.3191], ["H", 0.1667, 0.1667, 0.3191], ["H", 0.3333, 0.5, 0.3191], ["H", 0.5, 0.8333, 0.3191], ["H", 0.5, 0.3333, 0.3191], ["H", 0.6667, 0.6667, 0.3191], ["H", 0.8333, 0.0, 0.3191], ["H", 0.6667, 0.1667, 0.3191], ["H", 0.8333, 0.5, 0.3191], ["H", 0.0, 0.8333, 0.3191], ["H", 0.0, 0.3333, 0.3191], ["Si", 0.9959, 0.4987, 0.0004], ["Si", 0.1625, 0.8288, 0.0], ["Si", 0.0004, 0.0022, 0.0018], ["Si", 0.1669, 0.3341, 0.0009], ["Si", 0.3332, 0.6678, 0.0005], ["Si", 0.3292, 0.1596, 0.9984], ["Si", 0.4995, 0.5039, 0.9999], ["Si", 0.6679, 0.8333, 0.0007], ["Si", 0.5049, 0.0036, 0.9988], ["Si", 0.6618, 0.336, 0.9984], ["Si", 0.8332, 0.6683, 0.0007], ["Si", 0.8351, 0.167, 0.0006], ["C", 0.1649, 0.6644, 0.0126], ["C", 0.3323, 0.9955, 0.012], ["C", 0.1667, 0.1669, 0.0129], ["C", 0.3325, 0.5013, 0.0129], ["C", 0.5015, 0.8341, 0.0124], ["C", 0.4948, 0.3329, 0.0118], ["C", 0.6675, 0.6674, 0.013], ["C", 0.8322, 0.9993, 0.0133], ["C", 0.669, 0.1709, 0.0122], ["C", 0.8313, 0.5011, 0.0125], ["C", 0.9999, 0.8347, 0.013], ["C", 0.0002, 0.3348, 0.0129], ["Si", 0.1665, 0.6662, 0.0514], ["Si", 0.3332, 0.999, 0.0508], ["Si", 0.1671, 0.1667, 0.0514], ["Si", 0.3331, 0.5, 0.0515], ["Si", 0.5005, 0.8337, 0.0512], ["Si", 0.4987, 0.333, 0.0507], ["Si", 0.6668, 0.6664, 0.0516], ["Si", 0.8325, 0.9996, 0.0518], ["Si", 0.667, 0.1677, 0.0509], ["Si", 0.8325, 0.4998, 0.0512], ["Si", 0.0002, 0.8337, 0.0517], ["Si", 0.9998, 0.3339, 0.0515], ["C", 0.1667, 0.5, 0.0641], ["C", 0.3333, 0.8333, 0.0641], ["C", 0.1667, 1.0, 0.0641], ["C", 0.3333, 0.3333, 0.0641], ["C", 0.5, 0.6667, 0.0641], ["C", 0.5, 0.1667, 0.0641], ["C", 0.6667, 0.5, 0.0641], ["C", 0.8333, 0.8333, 0.0641], ["C", 0.6667, 1.0, 0.0641], ["C", 0.8333, 0.3333, 0.0641], ["C", 0.0, 0.6667, 0.0641], ["C", 0.0, 0.1667, 0.0641], ["Si", 0.1667, 0.5, 0.1028], ["Si", 0.3333, 0.8333, 0.1028], ["Si", 0.1667, 1.0, 0.1028], ["Si", 0.3333, 0.3333, 0.1028], ["Si", 0.5, 0.6667, 0.1028], ["Si", 0.5, 0.1667, 0.1028], ["Si", 0.6667, 0.5, 0.1028], ["Si", 0.8333, 0.8333, 0.1028], ["Si", 0.6667, 1.0, 0.1028], ["Si", 0.8333, 0.3333, 0.1028], ["Si", 0.0, 0.6667, 0.1028], ["Si", 0.0, 0.1667, 0.1028], ["C", 0.1667, 0.6667, 0.1157], ["C", 0.3333, 0.0, 0.1157], ["C", 0.1667, 0.1667, 0.1157], ["C", 0.3333, 0.5, 0.1157], ["C", 0.5, 0.8333, 0.1157], ["C", 0.5, 0.3333, 0.1157], ["C", 0.6667, 0.6667, 0.1157], ["C", 0.8333, 0.0, 0.1157], ["C", 0.6667, 0.1667, 0.1157], ["C", 0.8333, 0.5, 0.1157], ["C", 0.0, 0.8333, 0.1157], ["C", 0.0, 0.3333, 0.1157], ["Si", 0.1667, 0.6667, 0.1542], ["Si", 0.3333, 0.0, 0.1542], ["Si", 0.1667, 0.1667, 0.1542], ["Si", 0.3333, 0.5, 0.1542], ["Si", 0.5, 0.8333, 0.1542], ["Si", 0.5, 0.3333, 0.1542], ["Si", 0.6667, 0.6667, 0.1542], ["Si", 0.8333, 0.0, 0.1542], ["Si", 0.6667, 0.1667, 0.1542], ["Si", 0.8333, 0.5, 0.1542], ["Si", 0.0, 0.8333, 0.1542], ["Si", 0.0, 0.3333, 0.1542], ["C", 1.0, 0.5, 0.1669], ["C", 0.1667, 0.8333, 0.1669], ["C", 0.0, 0.0, 0.1669], ["C", 0.1667, 0.3333, 0.1669], ["C", 0.3333, 0.6667, 0.1669], ["C", 0.3333, 0.1667, 0.1669], ["C", 0.5, 0.5, 0.1669], ["C", 0.6667, 0.8333, 0.1669], ["C", 0.5, 1.0, 0.1669], ["C", 0.6667, 0.3333, 0.1669], ["C", 0.8333, 0.6667, 0.1669], ["C", 0.8333, 0.1667, 0.1669], ["Si", 1.0, 0.5, 0.2056], ["Si", 0.1667, 0.8333, 0.2056], ["Si", 0.0, 0.0, 0.2056], ["Si", 0.1667, 0.3333, 0.2056], ["Si", 0.3333, 0.6667, 0.2056], ["Si", 0.3333, 0.1667, 0.2056], ["Si", 0.5, 0.5, 0.2056], ["Si", 0.6667, 0.8333, 0.2056], ["Si", 0.5, 1.0, 0.2056], ["Si", 0.6667, 0.3333, 0.2056], ["Si", 0.8333, 0.6667, 0.2056], ["Si", 0.8333, 0.1667, 0.2056], ["C", 0.1667, 0.6667, 0.2185], ["C", 0.3333, 0.0, 0.2185], ["C", 0.1667, 0.1667, 0.2185], ["C", 0.3333, 0.5, 0.2185], ["C", 0.5, 0.8333, 0.2185], ["C", 0.5, 0.3333, 0.2185], ["C", 0.6667, 0.6667, 0.2185], ["C", 0.8333, 0.0, 0.2185], ["C", 0.6667, 0.1667, 0.2185], ["C", 0.8333, 0.5, 0.2185], ["C", 0.0, 0.8333, 0.2185], ["C", 0.0, 0.3333, 0.2185], ["H", 0.1667, 0.6667, 0.2403], ["H", 0.3333, 0.0, 0.2403], ["H", 0.1667, 0.1667, 0.2403], ["H", 0.3333, 0.5, 0.2403], ["H", 0.5, 0.8333, 0.2403], ["H", 0.5, 0.3333, 0.2403], ["H", 0.6667, 0.6667, 0.2403], ["H", 0.8333, 0.0, 0.2403], ["H", 0.6667, 0.1667, 0.2403], ["H", 0.8333, 0.5, 0.2403], ["H", 0.0, 0.8333, 0.2403], ["H", 0.0, 0.3333, 0.2403], ["O", 0.1294, 0.6669, 0.9154], ["Sr", 0.5098, 0.2866, 0.6229], ["O", 0.7757, 0.4277, 0.7614], ["O", 0.1677, 0.2152, 0.917], ["O", 0.1542, 0.3177, 0.5923], ["O", 0.2883, 0.6657, 0.8549], ["Sr", 0.2945, 0.6238, 0.8066], ["Sr", 0.6156, 0.3281, 0.7222], ["O", 0.1925, 0.7336, 0.6631], ["O", 0.5721, 0.3903, 0.8828], ["O", 0.6962, 0.3417, 0.5921], ["O", 0.9427, 0.2718, 0.7531], ["O", 0.5345, 0.0179, 0.5924], ["O", 0.4983, 0.8351, 0.9201], ["O", 0.8115, 0.578, 0.7072], ["O", 0.625, 0.1157, 0.8624], ["O", 0.3413, 0.3396, 0.6497], ["Ta", 0.4851, 0.6845, 0.9418], ["O", 0.9319, 0.8295, 0.666], ["Sr", 0.8997, 0.6947, 0.7526], ["O", 0.1621, 0.328, 0.9672], ["Sr", 0.0882, 0.6915, 0.8674], ["O", 0.4911, 0.1582, 0.9095], ["O", 0.963, 0.9755, 0.5943], ["O", 0.048, 0.5356, 0.7893], ["O", 0.2258, 0.6503, 0.7292], ["O", 0.6779, 0.8251, 0.9658], ["Sr", 0.1914, 0.9368, 0.6893], ["O", 0.6857, 0.7079, 0.9183], ["O", 0.8464, 0.6884, 0.9663], ["O", 0.6454, 0.8126, 0.5924], ["Ta", 0.8226, 0.2256, 0.848], ["Sr", 0.3321, 0.9358, 0.9357], ["O", 0.3148, 0.1371, 0.9659], ["O", 0.4284, 0.9446, 0.7158], ["Ta", 0.8938, 0.367, 0.778], ["O", 0.4268, 0.4965, 0.8139], ["Sr", 0.6504, 0.6492, 0.6211], ["O", 0.8467, 0.2059, 0.5916], ["O", 0.8649, 0.7035, 0.8682], ["O", 0.8326, 0.4867, 0.6419], ["Sr", 0.9984, 0.7285, 0.6241], ["Ta", 0.9919, 0.6437, 0.9409], ["O", 0.2151, 0.455, 0.6855], ["Ta", 0.4485, 0.4273, 0.8463], ["Sr", 0.3925, 0.7123, 0.6899], ["O", 0.3685, 0.8336, 0.7779], ["Sr", 0.9098, 0.1128, 0.7162], ["O", 0.8124, 0.2445, 0.8097], ["O", 0.6099, 0.6664, 0.6743], ["O", 0.2688, 0.3241, 0.8617], ["O", 0.6794, 0.1912, 0.6412], ["Ta", 0.7162, 0.5924, 0.891], ["O", 0.3425, 0.675, 0.9665], ["O", 0.6544, 0.3464, 0.9658], ["Sr", 0.3583, 0.862, 0.6205], ["O", 0.8214, 0.654, 0.5923], ["Ta", 0.5919, 0.0963, 0.673], ["O", 0.3934, 0.5398, 0.9167], ["O", 0.8573, 0.1658, 0.9674], ["Ta", 0.854, 0.8537, 0.9421], ["Ta", 0.4791, 0.1681, 0.8718], ["O", 0.5612, 0.9168, 0.6615], ["O", 0.4837, 0.4759, 0.5944], ["O", 0.2916, 0.0156, 0.8694], ["O", 0.4881, 0.2739, 0.8378], ["O", 0.3244, 0.1501, 0.5939], ["O", 0.3317, 0.6714, 0.5934], ["Sr", 0.9986, 0.4969, 0.6802], ["O", 0.985, 0.5052, 0.9662], ["O", 0.521, 0.0115, 0.9662], ["O", 0.9802, 0.334, 0.6415], ["O", 0.135, 0.7976, 0.9665], ["O", 0.4323, 0.3785, 0.711], ["Ta", 0.7852, 0.7246, 0.6909], ["O", 0.5743, 0.6118, 0.8649], ["Sr", 0.7436, 0.0086, 0.6188], ["Ta", 0.022, 0.2015, 0.9408], ["O", 0.1292, 0.1425, 0.6926], ["O", 0.7358, 0.1986, 0.6995], ["O", 0.0024, 0.5056, 0.5935], ["O", 0.9041, 0.1172, 0.8553], ["O", 0.8807, 0.0113, 0.9203], ["Sr", 0.176, 0.4501, 0.8904], ["O", 0.8179, 0.8439, 0.7211], ["O", 0.9886, 0.002, 0.9674], ["O", 0.8197, 0.5342, 0.9163], ["O", 0.1745, 0.8399, 0.5926], ["Sr", 0.521, 0.805, 0.8735], ["O", 0.9693, 0.3094, 0.9201], ["O", 0.5013, 0.5329, 0.9668], ["O", 0.1384, 0.8629, 0.74], ["Sr", 0.14, 0.1399, 0.6204], ["Ta", 0.8579, 0.3627, 0.6167], ["Sr", 0.7094, 0.2122, 0.9366], ["O", 0.4356, 0.1288, 0.6725], ["Sr", 0.2358, 0.4872, 0.6244], ["O", 0.9908, 0.8251, 0.9226], ["Ta", 0.2864, 0.3286, 0.686], ["Sr", 0.4277, 0.3304, 0.9361], ["O", 0.9385, 0.406, 0.8615], ["Ta", 0.2967, 0.8299, 0.7437], ["Sr", 0.071, 0.0543, 0.8802]]}, "definitions": "The barrier for holes is the channel's valence edge less the insulator's, and that for electrons is the insulator's conduction edge less the channel's. By our own rule, the glass's valence edge passes over one filled level for every 20 anions, which in oxides usually puts it 0.2 to 0.7 eV under the highest, and with nitrogen can put it further. Its conduction edge passes over up to as many empty levels that are spread over fewer than ten atoms.", "run_times": ["r²SCAN and HSE06 on the channel's crystal (8 atoms): 8 s on 16 vCPUs (Intel Xeon).", "melt, quench and vibrations of the glass with PET-MAD, 6 runs (104 atoms): 2,223 to 2,954 s each on 4 vCPUs (AMD EPYC).", "r²SCAN relaxation of the glass in the DFT code, 6 runs (104 atoms): 167 to 684 s each on 16 vCPUs (AMD EPYC).", "levels of the glass in the DFT code, once with HSE06 and twice with dielectric-dependent PBE0, 6 runs (104 atoms): 292 to 450 s each on 16 vCPUs (AMD EPYC).", "melt and quench of the insulator on the channel with PET-MAD, 10 runs (271 atoms): 1,277 to 4,691 s each on 16 vCPUs (AMD EPYC).", "r²SCAN relaxation of the stack in the DFT code, 10 runs (367 atoms): 240 to 507 s each on 16 vCPUs (AMD EPYC)."]}